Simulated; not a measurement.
{"formula": "MgCdSi2P4", "space_group": "I-4", "property": "Pockels effect", "method": {"name": "r²SCAN perturbation theory for χ⁽²⁾, the Raman tensors, the Born charges and the vibrations at Γ, in a clamped cell at 0 K and at low optical frequency", "program": "The DFT code, with our own scripts for combining those by Veithen, Gonze and Ghosez's formula", "known_error": "In our tests on ten bulk crystals with gaps over 1.5 eV in r²SCAN, a main entry was typically 16% from the measured one and 0.6 to 1.3 times it, but three or four times off against films of AlN and GaN, and other entries were rougher."}, "notes": ["r is in Voigt's notation, with x, y and z along a, b and c. Symmetry gives the entries that aren't listed, and all change sign in the inverted crystal.", "Each largest value is over all polarisations of the light and directions of the field. The field's sense, which isn't given, is the one that makes r positive, and its parts' signs follow that.", "A field E changes the refractive index n by −n³rE/2.", "The remaining notes are on the crystal's structure and ground state.", "The gap in r²SCAN is typically 20 to 30% too narrow, by our tests."], "caution": "Some of these results are doubtful; see the notes after them.", "structure": {"cell": {"a": 5.703, "c": 10.351}, "sites": [["Mg", "2a", 0, 0, 0], ["Cd", "2c", 0, 0.5, 0.25], ["Si", "2b", 0, 0, 0.5], ["Si", "2d", 0, 0.5, 0.75], ["P", "8g", 0.2057, 0.253, 0.6232]], "relaxed_in": "r²SCAN", "starting_structure": "a calculated one from the Open Quantum Materials Database"}, "values": {"largest_r_pm_per_V": 3.38, "largest_n3r_pm_per_V": 86.1, "largest_n3r_over_the_permittivity_along_the_field_pm_per_V": 7.8, "of_the_largest_r": {"light_polarised": "at θ = 54° from z and φ = 43° from x", "field": "at θ = 55° from z and φ = 44° from x", "electrons_part_pm_per_V": 3.43, "ions_part_pm_per_V": -0.04, "clamped_permittivity_along_the_field": 11.0, "vibrations_that_give_most": [{"frequency_cm-1": 189, "part_pm_per_V": -0.18, "kinetic_energy": "45% on P, 29% on Si and 17% on Mg"}, {"frequency_cm-1": 301, "part_pm_per_V": -0.06, "kinetic_energy": "78% on P and 14% on Si"}, {"frequency_cm-1": 479, "part_pm_per_V": 0.06, "kinetic_energy": "54% on Si and 45% on P"}]}, "r_pm_per_V": {"r41": -2.94, "r63": -2.9, "r13": -0.24, "r51": -0.19}, "electrons_parts_pm_per_V": {"r41": -2.97, "r63": -2.94, "r13": -0.21, "r51": -0.21}, "ions_parts_pm_per_V": {"r41": 0.03, "r63": 0.05, "r13": -0.03, "r51": 0.03}, "refractive_indices_for_light_polarised": {"across c": 2.945, "along c": 2.933}}, "ground_state": {"method": "r²SCAN", "program": "dft", "energy_above_hull_meV_per_atom": 0, "magnetic_order": "none"}, "notes_on_the_results": {"notes": ["The electrons' response keeps r²SCAN's own gap, which is about 1.7 eV on its k-mesh, though a mesh can miss the band edges. The cell is clamped, as above its acoustic resonances, so the part that a piezoelectric strain adds is left out.", "The product n³r is largest for about the same light and field as r.", "The ratio of n³r to the clamped permittivity along the field is largest for about the same light and field as r.", "The k-points, the basis and the real-space grids leave an error of up to about 7% of the largest entry of χ⁽²⁾ or of the Raman tensors. That is the program's own bound, whose part from the k-points was 2 to 25 times the true error in our tests."]}, "run_times": {"this_property": ["r²SCAN DFPT Raman tensors and χ⁽²⁾ with their ground state (8 atoms, 4×4×4 k-mesh, 8×8×8 k-mesh for the field's response in a reduced basis): 11 min on 16 vCPUs (AMD EPYC).", "r²SCAN DFPT Γ-point phonons, permittivity and Born charges with their ground state (8 atoms, 5×5×5 k-mesh, 6×6×6 k-mesh for the field's response in a reduced basis): 3.0 min on 16 vCPUs (Intel Xeon).", "Together these used 3.7 vCPU-hours."]}}